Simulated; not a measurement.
{"formula": "LaSc2Ag", "space_group": "P4/mmm", "property": "optical response and colour of a metal", "method": {"name": "r²SCAN", "program": "dft", "known_error": "In our tests on 21 metals, its reflectance near 633 nm missed the measured one by 4 percentage points in the median, but by 19 to 28 in copper, TiN and AuAl₂, and in an earlier test by 38 in VN."}, "notes": ["The spectrum is that of independent particles, without local fields or spin–orbit coupling. The free electrons' damping isn't calculated, but taken as 0.1 eV. The transitions between bands are smeared by 0.1 eV, and their lifetimes, which would smooth peaks and dips, are left out.", "A reflectance is a flat surface's at normal incidence, and the colour is that of its mirror reflection in daylight. They and ε are means over polarisations. The film is free-standing and has that mean ε, and the sunlight is AM1.5G. The sphere is far smaller than the wavelength, and a value for a range is a mean over photon energy. The dip is the lowest clear local minimum from 390 to 750 nm, and its place is only rough.", "r²SCAN puts the filled d bands of Ag too high, so any transitions from them begin too low, in a true metal by some tenths of an eV. These are the figures of the magnetic order that is given, and can change much with that order. The plasma energy and colour can be far off if the moments are false. r²SCAN misplaces the f levels of La, so the transitions from or to them are unreliable.", "The lowest plasmon is taken as the first energy at which ε₁ rises through zero with an ε₂ under 2, or under 5 if that zero is sharp. The strongest peak of energy loss can lie far higher. Over 8 eV ε₁ often grazes zero, so the plasmon can be many eV wide, and another zero could have counted. Its energy hasn't been tested against measurement."], "caution": "The crystal's structure or ground state is in some doubt; see the notes after the results.", "values": {"unscreened_plasma_energy_of_free_electrons_eV": 3.46, "least_unscreened_plasma_energy_over_polarisations_eV": 1.55, "polarisation_of_plasmon_and_onset": "across c", "lowest_plasmon_eV": 11.21, "interband_onset_eV": null, "reflectance_percent": {"450 nm": 61, "550 nm": 61, "633 nm": 55, "650 nm": 55}, "permittivity_at_633_nm": {"ε1": -1.9, "ε2": 20}, "dip_in_reflectance": {"wavelength_nm": 650, "reflectance_percent": 55}, "interband_ε2": {"0.5 eV": 46, "0.75 eV": 43, "1 eV": 37, "1.25 eV": 31, "1.5 eV": 26, "2 eV": 20, "3 eV": 7.9, "5 eV": 4.8}, "plasmonic_quality_−ε1/ε2_at_633_nm": 0.1, "colour_CIELAB": {"L*": 82, "a*": -4, "b*": -1, "C*": 4}, "sunlight_absorbed_by_an_opaque_piece_percent": 38, "daylight_through_a_10_nm_film_percent": 23, "width_of_hyperbolic_range_eV": 0.0, "absorption_of_a_small_sphere_in_water_um2_per_um3": {"400 to 700 nm": 20, "700 to 1350 nm": 5.2}, "mean_interband_ε2_from_800_to_2500_nm": 36}, "structure": {"cell": {"a": 3.488, "c": 8.312}, "sites": [["La", "1a", 0, 0, 0], ["Sc", "2h", 0.5, 0.5, 0.3008], ["Ag", "1b", 0, 0, 0.5]], "relaxed_in": "r²SCAN", "starting_structure": "a calculated one from the Alexandria database"}, "ground_state": {"method": "r²SCAN", "program": "dft", "energy_above_hull_meV_per_atom": 60, "magnetic_order": "antiferromagnetic"}, "notes_on_the_results": {"notes": ["The free electrons' plasma energy is 3.46 eV (4.1 across c and 1.5 along c). The plasmon is given for light polarised across c, where the crystal conducts best. That polarisation's ε₁ first rises through zero at 5.80 eV, but with an ε₂ of 4.7 that is too damped to count as a plasmon. With such a loss a zero counts only if its width is under a fifth of its energy, and this one's width is more than that energy. The lowest zero that is sharp, or has little loss, is the plasmon at 11.21 eV.", "Up to 8 eV, the mean ε₂ of the transitions between bands has a local peak of 6.3 at 6.3 eV. For light polarised across c, the ε₂ of the transitions between bands is already over 1 at 0.3 eV, the lowest energy that is looked at, so no onset is given. A clear window, in which it stays under 1 just above the plasmon, is looked for only where the plasmon lies under 5 eV.", "At 633 nm, depending on the polarisation, it reflects 53% across c and 59% along c, a contrast of 6 points.", "Between 0.5 and 5 eV, a small sphere of it in water absorbs with its most prominent peak at 4.28 eV, where its cross-section for each volume is 83 μm² per μm³ and ε is −1.8 + 4.2i. The sphere's plasmon needs ε₁ near −3.5 and a small ε₂.", "From 0.3 eV, the lowest energy that is looked at, to 0.87 eV, ε₁ is negative for one polarisation and positive for another, and that is the widest of several such stretches. But to count as hyperbolic it has to be larger in size than ε₂ in both, and no such range is 0.05 eV wide. Within that stretch it comes nearest at 0.60 eV, where ε is −36 + 45i across c and 34 + 47i along c.", "The remaining notes are on the crystal's structure and ground state.", "DFT often gives a metal weak moments that the real one lacks, so this one's may not be real."]}, "run_times": {"this_property": ["r²SCAN single point with independent-particle optics (8 atoms, 400 k-points, 157 bands, k·p interpolation between the k-points, spin-polarised): 4.1 min on 4 vCPUs (AMD EPYC)."]}}